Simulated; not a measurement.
{"formula": "ScZr2Fe3", "space_group": "P4/mmm", "property": "plasma frequency and Fermi velocity", "method": {"name": "r²SCAN", "program": "The DFT code and BoltzTraP2 26.3.1", "known_error": "In our tests on 28 metals, its plasma frequencies missed the measured ones by 13% in the median and were mostly too high, most of all in the magnets Fe and FeSn, at 1.7 and 2.6 times the measured."}, "notes": ["BoltzTraP2 interpolated the bands from 693 irreducible k-points. The sums over the Fermi surface are at 300 K, without spin–orbit coupling. The plasma frequency is Drude's, unscreened. All electrons are taken to have one mean free path λ, which isn't calculated. Correlations that make electrons heavier are left out.", "These are the figures of the magnetic order that is given, and can change much with that order.", "The remaining notes are on the crystal's structure and ground state.", "r²SCAN puts the magnetic metals Cr, Fe and Co too low in energy beside many of their compounds, so one that has been made can seem unstable, most of all where that element is among its competing phases.", "r²SCAN can give a metal moments that are too large, or that the real one lacks, and can choose the wrong order."], "structure": {"cell": {"a": 3.204, "c": 9.555}, "sites": [["Sc", "1a", 0, 0, 0], ["Zr", "2g", 0, 0, 0.3337], ["Fe", "1d", 0.5, 0.5, 0.5], ["Fe", "2h", 0.5, 0.5, 0.1733]], "relaxed_in": "r²SCAN", "starting_structure": "a guess, made by putting other elements into a known structure and scaling its cell"}, "values": {"plasma_frequency_eV": 3.07, "rms_fermi_velocity_1e5_m_per_s": 2.34, "resistivity_times_mean_free_path_1e-16_ohm_m2": 14.7, "lowest_plasma_frequency_eV": 1.52, "highest_plasma_frequency_eV": 3.6, "resistivity_times_mean_free_path_along_best_axis_1e-16_ohm_m2": 10.7, "resistivity_times_mean_free_path_along_worst_axis_1e-16_ohm_m2": 58.7}, "ground_state": {"method": "r²SCAN", "program": "dft", "energy_above_hull_meV_per_atom": 187, "magnetic_order": "antiferromagnetic"}, "notes_on_the_results": {"notes": ["The plasma frequency is 3.60 eV in the ab plane and 1.52 along c, with a root mean square of 3.07. On their own k-mesh, these sums have 1.07 states per eV and atom at the Fermi level.", "The resistivity times λ is 10.7 × 10⁻¹⁶ Ω m² in the ab plane and 58.7 along c, with a harmonic mean of 14.7."]}, "run_times": {"this_property": ["r²SCAN single point with band energies, 8 runs (12 atoms, 512 k-points, spin-polarised): from 21 s (bands at 57 k-points) to 55 s (bands at 320 k-points) on 16 vCPUs (AMD EPYC), summing to 5.3 min.", "BoltzTraP2, band interpolation and Boltzmann transport, 4 runs (12 atoms): from 8 s (24 bands, 57 irreducible k-points) to 11 s (24 bands, 693 irreducible k-points) on 4 vCPUs (AMD EPYC), summing to 39 s.", "Together these used 87 vCPU-minutes."]}}